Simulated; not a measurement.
{"property": "adsorption energy beyond DFT", "adsorbate": "EtOH", "adsorbate_name": "ethanol", "adsorbate_formula": "C2H6O", "surface": "bare TiN(100)", "series": ["Adsorption of water and the alcohols, ROH, on bare TiN(100), changing the group R", "Adsorption of ethyl compounds, EtX, on bare TiN(100), changing the head group X", "Adsorption of EtOH on the bare (100) faces of cubic nitrides and carbides, changing the compound", "Adsorption of EtOH on the metals, nitrides and oxides that meet in selective deposition, changing the surface"], "definition": "The energy of the slab with one adsorbate, less those of the relaxed clean slab and the free adsorbate, so that a negative one means binding. It has no zero-point, thermal or spin–orbit term.", "slab": "The slab was cut from the bulk crystal, with 4 atomic layers. The lowest 2 are held at the bulk's places. Its cell has 52 Ti and 52 N, and one adsorbate on one side, which is 0.86 per nm².", "structures": "A value beyond DFT is from single points on r²SCAN+rVV10's lattice and structures, and not at its own minimum. The structure with the adsorbate is the lowest found in which it stays whole, from poses that learned potentials proposed. Its O is bonded to 1 Ti of the surface. It donates 1 hydrogen bond.", "methods": {"RPA": "Exact exchange and the RPA's correlation on PBEsol's orbitals, with PAW, cutoffs of 570 eV for the orbitals and 200 eV for the response, and the DFT code's own corrections for that cutoff and for the mesh. It takes the whole slab, without spin, in a cell 24 Å high, with a shifted 2×2 mesh, and the free adsorbate in a box. The slab has Fermi–Dirac smearing of 0.1 eV.", "the functionals": "Plane-wave PAW DFT, with a dipole correction and Gaussian smearing of 0.2 eV, extrapolated to none. r²SCAN+rVV10 relaxed the slabs at a cutoff of 570 eV with a shifted 2×2 mesh, and their energies are single points with a Γ-centred 3×3 mesh. rev-vdW-DF2 and vdW-DF2 each relaxed the lowest structure and its references again, with no search of its own (so a looser form may be lower in it) and with the slab scaled to its own lattice, at 510 eV (570 for vdW-DF2). The free adsorbate is in a box, at Γ with 0.01 eV of smearing, relaxed from a conformer that the learned potential OrbMol chose. The DFT code's cutoffs are the middle of a smooth edge, and its single points have its search for lower electronic states. The slab's runs have no spin."}, "known_errors": {"beyond DFT": "This sort of face and adsorbate is unchecked against measurements. In tests of convergence alone, a finer mesh or a higher response cutoff moved the RPA by 0.01 eV (1%) on average.", "the functionals": "Against 5 measured energies of small molecules on RuO₂, IrO₂ and TiN, r²SCAN+rVV10 failed our check. It missed them by 0.47 eV on average (41% of their mean), mostly binding too strongly. The other methods' errors in the energies were 31% in rev-vdW-DF2, 17% in vdW-DF2 and 36% in RPBE. Against the RPA on its own structures, on Cu, Ru, Mo and TiN, r²SCAN+rVV10 bound molecules more strongly by 0.42 eV on average (44%, in 38 cases), and atoms and radicals by 0.45 eV (12%, in 17). rev-vdW-DF2 did so by 21% and 13%. In 70 random cases, two searches that were at least as thorough as this one differed by over 0.05 eV in five (by up to 1.2 eV, or about 50%), and in a sixth only one of them found a minimum with the molecule whole. So a lower structure is missed in a few per cent or more. In 25 cases, 1.3 to 2 times the area moved the energy by 0.02 eV on average (1%), and 0.19 at most. On ten metallic faces two more held layers moved CO's and O's energies by 0.06 eV on average (2%), and by 0.13 at most. "}, "adsorption_energy_eV": {"RPA": -0.71, "r²SCAN+rVV10": -0.9, "rev-vdW-DF2": -0.78, "vdW-DF2": -0.73}, "agreement": "All the methods agree on the sign.", "structure": {"about": "In Å, from the slab's nearest atom, with z along the outward normal.", "cell_ang": [[10.77, 0.0, 0.0], [0.0, 10.77, 0.0], [0.0, 0.0, 27.0]], "adsorbate": ["C 1.72 -3.34 3.36", "C 1.46 -1.88 3.06", "O 0.33 -1.80 2.16", "H 1.93 -3.89 2.44", "H 0.85 -3.80 3.83", "H 2.58 -3.43 4.03", "H 1.21 -1.34 3.98", "H 2.33 -1.42 2.59", "H 0.13 -0.86 2.00"], "nearest_atoms_of_the_slab": ["N 0.00 0.00 0.00", "Ti 0.42 -2.11 -0.10", "N 2.50 -1.67 -0.03", "N 0.83 -4.17 -0.02", "Ti 2.91 -3.74 -0.18", "N -1.67 -2.50 -0.04", "Ti -2.08 -0.43 -0.18", "Ti 2.08 0.41 -0.18", "N 3.32 -5.81 -0.02", "Ti 4.57 -1.26 -0.18", "Ti 1.24 -6.22 -0.18", "Ti -0.41 2.07 -0.17", "N 4.15 0.82 -0.02"]}, "run_times": ["the RPA on PBEsol's orbitals, in the DFT code, 2 runs (104 to 113 atoms): 251 to 264 s each on one H200.", "the RPA on PBEsol's orbitals, for the free adsorbate, in the DFT code (9 atoms): 27 s on one H100."]}